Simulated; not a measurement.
{"formula": "BaV2O6·H2O", "space_group": "P2_12_12_1", "property": "the elastic constants, and the bulk, shear and Young's moduli", "method": {"name": "small strains, starting from the crystal as relaxed in PBE+D3", "program": "our DFT code", "run_in": "PBE+D3", "as_run": ["Our DFT code strained the relaxed crystal, in PBE+D3."], "by_quantity": ["bulk modulus: PBE+D3, Hill's mean"], "in_general": "The cell is strained slightly along each independent direction, its atoms are relaxed, and the elastic constants are read from the stresses, in the ground state's own method and magnetic order. The moduli are Hill's means for a dense polycrystal at 0 K. They say how a perfect crystal gives at first, and nothing of when it yields or breaks. Our DFT code, VASP or ABINIT gives the forces and stresses, and our own scripts fit the constants to them. Outside our DFT code they also relax the atoms, and they correct VASP's stress for its cutoff."}, "notes": ["Our DFT code strained the relaxed crystal, in PBE+D3."], "values": {"bulk_modulus_in_GPa": 35, "shear_modulus_in_GPa": 17, "Young's_modulus_in_GPa": 44}, "structure": {"cell": {"a": 7.395, "b": 9, "c": 9.861}, "sites": [["Ba", "4a", 0.2303, 0.1067, 0.4691], ["V", "4a", 0.0271, 0.7726, 0.677], ["V", "4a", 0.213, 0.4983, 0.4878], ["O", "4a", 0.0048, 0.2358, 0.6605], ["O", "4a", 0.0506, 0.5975, 0.5898], ["O", "4a", 0.0906, 0.3816, 0.3933], ["O", "4a", 0.0926, 0.8603, 0.344], ["O", "4a", 0.1485, 0.6035, 0.0793], ["O", "4a", 0.1686, 0.3722, 0.8828], ["O", "4a", 0.2087, 0.8788, 0.6683], ["H", "4a", 0.0142, 0.8702, 0.2632], ["H", "4a", 0.1528, 0.7639, 0.3356]], "relaxed_in": "PBE+D3", "starting_structure": "one from the Crystallography Open Database (Avtamonova et al., Izvestiya Akademii Nauk SSSR, Neorganicheskie Materialy, 1988), to which we added H by geometry"}, "notes_on_the_results": {"notes": ["Elastic constants in GPa (atoms relaxed under strains of about 1%, x along a and y in the plane of a and b): C₁₁ = 60.3, C₁₂ = 30.6, C₁₃ = 25.0, C₂₂ = 75.9, C₂₃ = 24.4, C₃₃ = 36.6, C₄₄ = 13.9, C₅₅ = 20.0, C₆₆ = 25.5.", "A polycrystal, by Hill's mean: bulk modulus 34.8 GPa, shear modulus 17.1 GPa, Young's modulus 44.1 GPa, Poisson's ratio 0.29."]}, "run_times": {"this_calculation": ["Our DFT code, PBE+D3 relaxation in a fixed cell for the elastic constants, 7 runs (48 atoms, 36 k-points): from 33 s (4 steps) to 2.1 min (6 steps) on 16 vCPUs, summing to 9.0 min."]}}